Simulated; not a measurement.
{"material": "amorphous SiO₂/largely crystalline HfO₂ with an oxide layer of 50% Na and 50% Tc, at 10.9×10¹⁴ cations/cm²", "family": "thinner and thicker dipole layers between amorphous silica and largely crystalline hafnia", "design": {"dopant": "Na", "codopant": "Tc", "share": 50, "cations": 12}, "added_cations_1e14_per_cm2": {"Na": 5.44, "Tc": 5.44}, "method": "Learned potentials made this structure. NEP89 quenched the two films, and PET-MAD relaxed them, and then, with every mass set to 25 u, melted the middle of the stack at 5000 K, held it at 3200 K for 4.5 ps, cooled it to 1400 K in 9 ps and then to 100 K, and relaxed it. r²SCAN at 500 eV (PAW, Γ point, dipole correction) then relaxed it for up to 12 steps, towards 0.12 eV/Å. Atoms tagged 0 stayed where the potentials put them, and those tagged 2 moved as one body. The undoped stacks' and crystalline oxides' values were calculated beforehand in the DFT code, with the same PAW files. A threshold shift is the vacuum step of a blank, which is the same stack with a layer of HfO₂, less this stack's. In trials with Tc alone, at eight cations a cell, no chain of bonds joined the silica to the hafnia in 8 of 11 cells. The shift of such a cell is that of two separate faces with the oxide between them, and not of a bonded gate stack. The blank's layer has as many cations as this one. What HSE06 adds to the blank is taken from a blank with eight. No cell was tested for whether bonds still join the silica to the hafnia.", "check_against_measurements": "At this dose the method failed its check. With La, Al and Y, mean shifts from the blank were 0.37 V off, where predicting no shift gives 0.29, though the three came out in the measured order. From the stack with no layer, which wasn't the check's zero, they were 0.20 V off. The measured values were interpolated or scaled from other doses, and the other elements and quantities are unchecked at this one. No measured shift was compared for Na. No measured shift was compared for Tc.", "limits": "There is no silicon channel, gate metal or fixed charge, and the layer was put at the interface by hand. The potentials have no explicit long-range electrostatics. PET-MAD's energies favour large dipoles more than r²SCAN's do, so it probably exaggerates differences between layers. The slab's free faces can set its gap. The melt's height is fixed by an assumed volume for each oxide, which the added thickness mostly repeats.", "note": "This is one small glass. Its step scatters from glass to glass by 0.6 to 1.2 V, depending on the layer, so only the mean of many is a prediction. A state's shares are as the DFT code divides it among the atoms, and another division would give other shares.", "zero_of_the_shifts": "The blank only adds HfO₂ to HfO₂, which should shift nothing, yet its vacuum step lies 0.41 ± 0.05 V from that of the stack with no layer, for an unknown cause. So the zero of these shifts is unsure by about that much, and those from the blank were mostly more negative than the measured ones.", "left_out_of_the_mean_because": "the gap was under 0.2 eV", "r2SCAN": {"vacuum_step_hafnia_less_silica_eV": -1.635, "slab_gap_eV": 0.045, "highest_filled_state_shares": {"Si": 0.05, "O": 0.94, "Hf": 0.0, "Tc": 0.0, "Na": 0.01}, "lowest_empty_state_shares": {"Si": 0.0, "O": 0.45, "Hf": 0.03, "Tc": 0.52, "Na": 0.0}, "threshold_shift_V": 0.207, "largest_force_left_eV_per_angstrom": 0.115, "dopants": {"Na": {"effective_coordination_number": 4.45, "oxygen_bond_angstrom": 2.419, "share_of_its_oxygens_on_Si": 0.48, "share_of_its_oxygens_on_Hf": 0.48}, "Tc": {"effective_coordination_number": 4.29, "oxygen_bond_angstrom": 1.752, "share_of_its_oxygens_on_Si": 0.04, "share_of_its_oxygens_on_Hf": 0.57}}, "Si_O_Si_bridges": 44, "oxygens_on_one_Si": 8, "O_O_bonds": 0}, "structure_from_the_learned_potentials": {"cell_angstrom": [10.5, 10.5, 32.0], "elements": "Si Si O O O Si O Si Si O O Si O O Si O O O O O O Si O O Si Si Si Si O O O Si O O O O Si O Si O O O O O Si O O O Si O O Si O Si O O Si O O O Si O Si O O O O O Si O Si O O O O Hf O Hf O Hf O O Hf O Hf Hf O O Hf O O O Hf O Hf O Hf O O O Hf O Hf O Hf Hf O Hf O O O O O O O O O O O O Hf O O O O Hf Hf O O Hf O O O Hf Hf Hf O Hf O O Hf O O O O O Tc Tc O Tc O O O O Na O O O Na O Na Na O O O O Na O O O Tc O Na O O O Tc O O Tc", "tags": "011011000100011110110110101111011001110111111100100100111010000011000100212111112222122221121212211111221112212111212121221212121222212221112211111111111111111111111111111111111111", "positions_angstrom": [[5.265, 9.789, 6.185], [7.53, 5.771, 9.206], [10.137, 4.2, 17.087], [4.364, 3.748, 6.59], [8.52, 5.118, 10.294], [5.043, 5.761, 13.056], [2.082, 4.79, 7.241], [4.171, 7.804, 8.199], [0.012, 1.104, 6.912], [4.688, 10.352, 11.56], [4.382, 6.175, 7.918], [0.307, 8.926, 5.921], [2.952, 1.602, 7.395], [6.03, 2.876, 10.963], [9.514, 8.507, 11.304], [10.456, 9.737, 13.934], [4.601, 1.352, 18.084], [5.263, 8.869, 7.563], [10.154, 3.073, 11.101], [0.58, 8.542, 11.7], [6.665, 4.502, 8.711], [5.395, 7.479, 10.764], [1.841, 2.941, 9.101], [0.81, 10.486, 6.024], [1.234, 9.343, 12.969], [8.231, 9.89, 6.158], [3.285, 7.609, 14.729], [7.368, 7.595, 12.892], [4.926, 4.182, 13.028], [2.066, 0.143, 12.441], [0.596, 0.721, 8.41], [8.844, 9.973, 13.651], [8.129, 2.63, 9.41], [3.448, 6.298, 5.549], [4.139, 8.991, 5.259], [8.72, 7.287, 12.05], [3.338, 0.62, 11.456], [8.823, 9.886, 11.951], [2.056, 1.378, 8.728], [4.644, 6.327, 11.597], [9.313, 8.374, 9.725], [2.265, 8.361, 13.733], [6.55, 6.891, 9.816], [8.225, 0.741, 14.35], [9.388, 3.748, 9.942], [9.458, 3.561, 19.953], [1.498, 8.148, 5.13], [10.365, 4.466, 8.717], [5.085, 9.38, 16.392], [6.758, 9.815, 5.499], [2.825, 8.132, 7.34], [6.54, 3.058, 9.412], [8.307, 6.558, 8.01], [2.994, 7.885, 5.732], [4.258, 8.096, 9.785], [2.738, 0.592, 9.934], [5.134, 2.729, 12.343], [8.932, 0.849, 6.549], [2.563, 7.104, 16.067], [9.318, 9.075, 5.231], [3.603, 5.219, 6.81], [0.397, 2.699, 6.802], [4.455, 2.186, 7.197], [5.073, 0.924, 6.36], [3.615, 2.194, 11.956], [8.026, 7.006, 17.728], [5.297, 2.321, 8.596], [10.45, 8.149, 7.339], [1.056, 3.74, 7.91], [6.275, 8.336, 11.867], [9.045, 8.014, 8.168], [8.076, 9.159, 7.59], [2.128, 5.656, 26.811], [5.545, 7.556, 19.419], [9.124, 5.656, 26.807], [9.076, 8.511, 21.599], [6.531, 5.061, 18.562], [3.742, 6.215, 22.882], [2.134, 4.748, 23.308], [7.366, 0.486, 22.76], [9.117, 2.847, 26.867], [2.123, 0.406, 26.817], [0.375, 1.698, 26.445], [0.379, 0.444, 24.861], [5.964, 3.116, 18.1], [9.13, 9.535, 25.347], [9.129, 0.407, 26.818], [0.374, 3.17, 25.058], [3.876, 6.946, 26.443], [3.961, 5.138, 21.253], [2.182, 0.959, 16.73], [5.625, 8.096, 26.87], [7.336, 6.009, 22.758], [5.621, 0.406, 26.803], [5.652, 8.518, 21.354], [7.384, 0.439, 24.861], [2.127, 4.284, 25.34], [9.084, 4.38, 22.762], [0.658, 8.496, 17.507], [2.413, 9.81, 22.92], [5.127, 3.384, 21.589], [5.701, 9.725, 23.22], [9.121, 4.281, 25.341], [7.362, 5.692, 24.861], [0.464, 5.7, 22.58], [4.101, 0.574, 22.578], [5.558, 0.28, 15.755], [5.619, 4.286, 25.344], [2.128, 2.848, 26.868], [7.376, 9.858, 21.129], [2.126, 8.098, 26.869], [5.893, 1.87, 13.458], [4.684, 10.259, 20.902], [8.688, 9.618, 16.723], [7.38, 8.416, 25.058], [9.203, 6.928, 22.942], [5.621, 5.654, 26.822], [0.378, 7.404, 21.125], [3.864, 0.437, 24.856], [10.305, 0.622, 18.248], [5.626, 9.528, 25.34], [5.618, 2.846, 26.868], [7.088, 4.642, 21.256], [3.877, 8.413, 25.05], [1.861, 7.235, 22.942], [3.871, 1.697, 26.437], [2.702, 4.572, 19.787], [3.873, 3.16, 25.042], [5.552, 4.566, 23.246], [7.375, 6.946, 26.445], [0.379, 8.416, 25.048], [0.38, 5.694, 24.856], [7.368, 3.166, 25.048], [2.542, 7.895, 17.896], [0.379, 6.95, 26.439], [2.127, 9.534, 25.342], [3.88, 5.69, 24.859], [6.772, 1.86, 15.382], [2.863, 6.149, 18.707], [5.436, 3.303, 16.252], [7.371, 1.7, 26.439], [9.131, 8.096, 26.87], [5.626, 7.102, 22.915], [3.451, 2.324, 21.943], [7.264, 1.842, 17.422], [8.918, 9.683, 23.23], [9.742, 4.277, 15.446], [2.881, 1.664, 18.082], [2.201, 1.03, 19.483], [6.383, 6.785, 18.025], [6.995, 2.439, 20.414], [7.802, 8.705, 14.0], [4.498, 3.399, 19.6], [6.26, 8.747, 17.268], [6.575, 0.009, 18.887], [0.431, 9.808, 21.503], [4.562, 8.575, 15.023], [3.768, 9.312, 17.372], [5.499, 10.043, 13.548], [7.449, 7.365, 21.226], [3.654, 4.839, 16.043], [1.237, 2.765, 12.472], [9.57, 5.9, 15.008], [5.837, 1.815, 22.749], [6.541, 6.314, 13.448], [8.854, 1.869, 22.175], [0.608, 1.278, 22.765], [1.093, 4.804, 20.878], [3.663, 7.907, 21.608], [3.894, 6.238, 14.09], [1.774, 8.6, 21.531], [0.541, 3.592, 14.553], [6.859, 0.319, 10.944], [2.428, 3.382, 17.991], [8.216, 3.428, 15.161], [5.381, 6.41, 16.688], [8.394, 3.318, 21.185], [2.214, 8.784, 19.854], [9.106, 8.944, 19.429], [9.808, 9.55, 17.96]]}, "structure_after_r2SCAN": {"cell_angstrom": [10.5, 10.5, 32.0], "elements": "Si Si O O O Si O Si Si O O Si O O Si O O O O O O Si O O Si Si Si Si O O O Si O O O O Si O Si O O O O O Si O O O Si O O Si O Si O O Si O O O Si O Si O O O O O Si O Si O O O O Hf O Hf O Hf O O Hf O Hf Hf O O Hf O O O Hf O Hf O Hf O O O Hf O Hf O Hf Hf O Hf O O O O O O O O O O O O Hf O O O O Hf Hf O O Hf O O O Hf Hf Hf O Hf O O Hf O O O O O Tc Tc O Tc O O O O Na O O O Na O Na Na O O O O Na O O O Tc O Na O O O Tc O O Tc", "tags": "011011000100011110110110101111011001110111111100100100111010000011000100212111112222122221121212211111221112212111212121221212121222212221112211111111111111111111111111111111111111", "positions_angstrom": [[5.265, 9.789, 6.185], [7.537, 5.769, 9.196], [10.073, 4.434, 16.846], [4.364, 3.748, 6.59], [8.512, 5.099, 10.291], [5.149, 5.652, 13.002], [2.082, 4.79, 7.241], [4.171, 7.804, 8.199], [0.012, 1.104, 6.912], [4.809, 10.362, 11.428], [4.382, 6.175, 7.918], [0.307, 8.926, 5.921], [2.952, 1.602, 7.395], [6.088, 2.826, 10.937], [9.582, 8.441, 11.28], [10.586, 9.603, 13.916], [4.802, 1.196, 17.989], [5.263, 8.869, 7.563], [10.147, 3.062, 11.069], [0.656, 8.438, 11.658], [6.665, 4.502, 8.711], [5.424, 7.446, 10.76], [1.833, 2.938, 9.109], [0.81, 10.486, 6.024], [1.341, 9.218, 12.92], [8.231, 9.89, 6.158], [3.392, 7.48, 14.664], [7.434, 7.517, 12.875], [5.039, 4.073, 13.022], [2.199, 0.003, 12.409], [0.596, 0.721, 8.41], [8.978, 9.848, 13.644], [8.147, 2.627, 9.364], [3.448, 6.298, 5.549], [4.139, 8.991, 5.259], [8.756, 7.228, 11.987], [3.415, 0.562, 11.405], [8.927, 9.818, 11.956], [2.056, 1.378, 8.728], [4.733, 6.218, 11.549], [9.348, 8.378, 9.71], [2.371, 8.221, 13.67], [6.588, 6.916, 9.8], [8.4, 0.638, 14.338], [9.378, 3.744, 9.905], [9.841, 3.355, 19.917], [1.498, 8.148, 5.13], [10.365, 4.466, 8.717], [5.302, 9.208, 16.28], [6.758, 9.815, 5.499], [2.825, 8.132, 7.34], [6.553, 3.045, 9.38], [8.307, 6.558, 8.01], [2.994, 7.885, 5.732], [4.264, 8.053, 9.8], [2.748, 0.589, 9.923], [5.207, 2.63, 12.309], [8.932, 0.849, 6.549], [2.694, 6.984, 16.02], [9.318, 9.075, 5.231], [3.603, 5.219, 6.81], [0.397, 2.699, 6.802], [4.455, 2.186, 7.197], [5.073, 0.924, 6.36], [3.669, 2.126, 11.96], [8.316, 6.828, 17.48], [5.297, 2.321, 8.596], [10.45, 8.149, 7.339], [1.056, 3.74, 7.91], [6.284, 8.265, 11.916], [9.045, 8.014, 8.168], [8.076, 9.159, 7.59], [2.454, 5.375, 26.742], [5.904, 7.359, 19.288], [9.45, 5.375, 26.738], [9.402, 8.177, 21.532], [6.812, 4.904, 18.398], [4.045, 5.962, 22.843], [2.456, 4.473, 23.237], [7.702, 0.153, 22.696], [9.443, 2.566, 26.798], [2.449, 0.125, 26.748], [0.701, 1.417, 26.376], [0.705, 0.163, 24.792], [6.213, 2.978, 18.003], [9.456, 9.254, 25.278], [9.455, 0.126, 26.75], [0.7, 2.89, 24.99], [4.202, 6.665, 26.374], [4.228, 4.911, 21.202], [2.375, 0.751, 16.629], [5.951, 7.815, 26.801], [7.651, 5.678, 22.663], [5.947, 0.125, 26.734], [5.985, 8.21, 21.216], [7.71, 0.158, 24.792], [2.453, 4.003, 25.271], [9.405, 4.085, 22.634], [1.018, 8.707, 17.396], [2.788, 9.518, 22.867], [5.347, 3.143, 21.552], [6.039, 9.453, 23.144], [9.447, 4.0, 25.272], [7.688, 5.411, 24.792], [0.767, 5.391, 22.513], [4.456, 0.278, 22.506], [5.732, 0.124, 15.664], [5.945, 4.005, 25.275], [2.454, 2.567, 26.799], [7.7, 9.538, 21.048], [2.452, 7.817, 26.8], [5.998, 1.738, 13.377], [4.991, 9.954, 20.824], [8.924, 9.578, 16.815], [7.706, 8.136, 24.989], [9.512, 6.62, 22.885], [5.947, 5.373, 26.753], [0.719, 7.083, 21.06], [4.19, 0.156, 24.787], [10.395, 0.626, 18.457], [5.952, 9.246, 25.271], [5.944, 2.565, 26.799], [7.36, 4.262, 21.19], [4.203, 8.132, 24.981], [2.158, 6.972, 22.924], [4.197, 1.416, 26.368], [3.006, 4.404, 19.686], [4.199, 2.879, 24.973], [5.836, 4.3, 23.184], [7.701, 6.664, 26.376], [0.705, 8.136, 24.979], [0.706, 5.412, 24.787], [7.694, 2.885, 24.98], [2.772, 7.763, 17.837], [0.705, 6.669, 26.37], [2.453, 9.253, 25.273], [4.206, 5.408, 24.79], [6.932, 1.732, 15.275], [3.125, 5.989, 18.619], [5.601, 3.187, 16.196], [7.697, 1.419, 26.37], [9.457, 7.815, 26.802], [5.942, 6.817, 22.791], [3.744, 2.028, 21.938], [7.476, 1.694, 17.272], [9.249, 9.375, 23.148], [9.751, 4.32, 15.193], [3.079, 1.416, 17.999], [2.446, 0.717, 19.391], [6.685, 6.623, 17.812], [7.442, 2.152, 20.066], [7.913, 8.605, 13.991], [4.82, 3.212, 19.561], [6.512, 8.552, 17.092], [6.784, -0.185, 18.725], [0.773, 9.502, 21.526], [4.687, 8.428, 14.944], [4.05, 9.124, 17.349], [5.483, 9.962, 13.45], [7.789, 7.024, 21.135], [3.832, 4.67, 15.92], [1.344, 2.861, 12.34], [9.516, 5.871, 14.577], [6.236, 1.539, 22.506], [6.634, 6.209, 13.413], [9.19, 1.535, 22.009], [0.978, 1.04, 22.675], [1.415, 4.54, 20.802], [3.937, 7.633, 21.517], [3.982, 6.111, 14.026], [2.096, 8.307, 21.504], [0.614, 3.605, 14.428], [7.044, 0.419, 11.002], [2.65, 3.147, 17.991], [8.282, 3.37, 14.954], [5.666, 6.213, 16.502], [8.688, 2.957, 21.033], [2.445, 8.562, 19.808], [9.531, 8.656, 19.397], [10.088, 9.539, 18.007]]}, "run_times": ["melt and quench of 2 cells with the learned potential PET-MAD, 64 runs (180 atoms): 3,535 to 6,091 s each on 4 vCPUs (AMD EPYC).", "r²SCAN relaxation, 128 runs (180 atoms): 208 to 1,401 s each on 16 vCPUs (AMD EPYC, Intel Xeon).", "HSE06 single point (180 atoms): 2,008 s on 16 vCPUs (AMD EPYC)."]}